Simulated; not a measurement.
{"formula": "LaBi3Te6", "space_group": "P2_1/m", "property": "point defect", "of": {"defect": "Zr on La's site"}, "method": {"name": "r²SCAN+rVV10 supercell at one k-point, searched from several starting structures in PBEsol, corrected for its size, and set against HSE06's band edges", "program": "VASP 6.6.1, with our DFT code for the band edges and the permittivity, and pydefect 0.10.1 for the correction"}, "notes": ["Charges from +2 to −1 were calculated, in a supercell of 60 atoms whose images lie 13.1 Å apart. There, at one mean-value k-point, away from Γ, VASP relaxed twelve defect structures with PBEsol, and then, with r²SCAN+rVV10, the best at each charge that the defect held. A relaxation stops, often at its first step in the second functional, once it is predicted to gain under 4 meV more in the first or 8 meV in the second, and that gain is counted. One that runs out of steps may have up to 50 meV left. The size correction (after Kumagai and Oba) uses a static permittivity of 25 to 43 by axis.", "The remaining notes are on the crystal's structure and ground state.", "The ground state's band edges weren't searched for again with spin–orbit coupling, so its gap with that may be too wide. The ground state's two gaps alone don't show whether spin–orbit coupling has inverted the bands.", "Without spin–orbit coupling, the gap in r²SCAN+rVV10 of a compound of Pb, Bi or Po can be far wider than the real one, as it is in PbTe and Bi₂Te₃.", "With spin–orbit coupling a gap in r²SCAN+rVV10 is usually too narrow, unless the bands are inverted, so it needn't be nearer the real one than the gap without."], "caution": "Some of these results are doubtful; see the notes after them.", "structure": {"cell": {"a": 13.141, "b": 4.403, "c": 13.132, "beta": 110.34}, "sites": [["La", "2e", 0.1959, 0.25, 0.0437], ["Bi", "2e", 0.3423, 0.25, 0.4501], ["Bi", "2e", 0.6028, 0.25, 0.1483], ["Bi", "2e", 0.9598, 0.25, 0.6953], ["Te", "2e", 0.1217, 0.25, 0.4759], ["Te", "2e", 0.2342, 0.25, 0.8005], ["Te", "2e", 0.5626, 0.25, 0.3862], ["Te", "2e", 0.6011, 0.25, 0.9201], ["Te", "2e", 0.7577, 0.25, 0.7478], ["Te", "2e", 0.9721, 0.25, 0.1081]], "relaxed_in": "r²SCAN+rVV10", "starting_structure": "a calculated one from the Alexandria database"}, "values": {"host_band_gap_eV": 1.13, "stable_charges": [1, 0], "transition_levels": [{"charges": "+1/0", "above_valence_band_eV": 0.89, "below_conduction_band_eV": 0.24}], "formation_energy_with_fermi_level_at_valence_band_top_eV": {"+2": 0.5, "+1": 0.35, "0": 1.23, "-1": 2.57}, "formation_energy_with_fermi_level_in_mid_gap_eV": 0.91, "growth_for_these_energies": {"favours_the_defect": "most", "chemical_potentials_from_elements_at_0_K_eV": {"Zr": -2.35, "La": -4.09}, "in_equilibrium_with": ["the phases into which the crystal would decompose, in its place", "solid Bi₄Te₃ from the Materials Project", "solid Bi₂Te₃ from the Materials Project", "solid La₆Te₁₁ from our own calculations", "solid La₂ZrTe₅ (structure by analogy)"]}, "unpaired_electrons": {"+1": 0, "0": 1}, "capture_of_a_carrier": {"charge_before": 0, "captures": "hole", "zero_phonon_line_eV": 0.89, "relaxation_energy_eV": 0.11, "mean_phonon_energy_meV": null, "huang_rhys_factor": null, "classical_barrier_to_nonradiative_capture_eV": null, "emission_peak_if_radiative_eV": 0.78, "emission_width_at_300_K_eV": 0.18}}, "ground_state": {"method": "r²SCAN+rVV10", "program": "our DFT code", "energy_above_hull_meV_per_atom": 27, "magnetic_order": "none"}, "notes_on_the_results": {"notes": ["Aligned by the mean electrostatic potential, HSE06's valence-band top lies 0.15 eV below r²SCAN+rVV10's, and its conduction-band bottom 0.08 eV above r²SCAN+rVV10's, whose gap is 0.90 eV with the supercell's settings. These values leave out spin–orbit coupling, which narrows the ground state's gap by 0.79 eV. Unless it is said below, a deep level stays put while those edges move, so its depth changes by that edge's shift.", "No negative state was found to be stable in the gap (though the crossing (0/−1) lies only 0.21 eV inside the conduction band).", "At a charge of +1, it has 8 Te at 3.01 to 3.19 Å, where La had 8 Te at 3.26 to 3.40 Å. At a charge of 0, with one unpaired electron and 64% of the atoms' spin on one Zr, it has 8 Te at 3.07 to 3.20 Å, where La had 8 Te at 3.26 to 3.40 Å.", "These energies put the crystal 27 meV per atom above its competing phases of other formulas, which is within the functional's error, so it is taken as level with them, which narrows the chemical potentials' range or fixes them.", "At a charge of 0 the defect can capture a hole from the valence-band top, which frees 0.89 eV. The atoms then move, by 2.4 amu^½ Å in mass-weighted distance, and give 0.11 eV to phonons, so the emission peaks at 0.78 eV. Of that relaxation, 0.06 eV is the correction for the cell's size, mostly for the ions' polarisation beyond it. The motion and its forces are only those within the cell. They relax too little within the cell for the phonons' energy to be told from noise, but by a classical estimate the band is 0.18 eV wide at half its height at 300 K. As it came, that energy is 14 meV, for a Huang–Rhys factor of 7.9, which is only for information. The two states' parabolas cross 1.4 eV up, which is the classical barrier to capture without light. Any error in HSE06's gap passes into these energies. This isn't the light of a transition within Zr's own d or f shells, which wasn't calculated. With so little relaxation the barrier can't be told from noise either. In our tests in GaN, this method's emission peaks were 0.15 to 0.9 eV too low.", "Where Zr has a partly filled d or f shell, its levels are less sure, since r²SCAN misplaces such a shell. At a charge of −1 the extra electrons spread widely from each of the search's usual starting structures that settled in PBEsol, whose conduction band lies too low. So four distorted starting structures were relaxed again at a k-point where that band lies 0.13 eV higher. None gave a settled structure with those electrons localised in the gap. A DX centre isn't ruled out.", "At a charge of +2 and −1, where it isn't stable, the last carriers may be the band's own, which only so small a cell holds near the defect. Only the nearest neighbours are listed, so longer bonds may be left out."], "on_the_method": {"known_error": "Twenty donors' levels were 0.15 eV from measured ones on average, but the seven deeper than 0.1 eV were 0.4 off and the worst 1.4; formation energies were 0.5 eV off for Schottky and Frenkel pairs, nearly all in halides, and a like calculation of neutral oxygen vacancies was 0.8 eV off."}}, "run_times": {"this_property": ["Our DFT code, r²SCAN single point (20 atoms, 18 k-points): 17 s on 4 vCPUs (AMD EPYC).", "Our DFT code, r²SCAN single point (20 atoms, 56 k-points): 16 s on 16 vCPUs (AMD EPYC).", "Our DFT code, r²SCAN single point with band energies, 4 runs (20 atoms): from 13 s (36 k-points, bands at 4 k-points) to 28 s (18 k-points, bands at 45 k-points) on 16 vCPUs (AMD EPYC), summing to 90 s.", "Our DFT code, HSE06 single point with band energies (20 atoms, 18 k-points, bands at 3 k-points): 6.2 min on 32 vCPUs (AMD EPYC).", "Our DFT code, r²SCAN DFPT Γ-point phonons, permittivity and Born charges with their ground state (20 atoms, 36 k-points, 256-point k-mesh for the field's response in a reduced basis): 54 min on 16 vCPUs (AMD EPYC).", "Our DFT code, r²SCAN DFPT permittivity and Born charges with their ground state (20 atoms, 140 k-points, further k-points of its own for the field's response): 6.6 min on 16 vCPUs (AMD EPYC).", "pydefect, finite-size charge corrections, 16 runs: 2 to 3 s each on 4 vCPUs (Intel Xeon), summing to 34 s.", "Its runs, timed or not, include those on the perfect crystal, and any on an element, but not those behind its hull of competing phases."]}}